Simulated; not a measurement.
{"material": "amorphous Si₀.₆Al₀.₄O₁.₁N₀.₄₇ on 4H-SiC", "family": "amorphous insulators on GaN and silicon carbide", "design": {"channel": "4H-SiC", "host": "Si", "guest": "Al", "share": 0.4, "nitrogen": 0.3}, "what": "one periodic stack of amorphous Si₀.₆Al₀.₄O₁.₁N₀.₄₇ and 4H-SiC(0001), with two interfaces", "formula": "Al18C120H24N24O57Si147", "method": "Quenched from the melt with the learned potential PET-MAD, and partly relaxed in r²SCAN with the channel's inner planes held. The barriers use this stack's line-up, HSE06 edges for the channel, and dielectric-dependent PBE0 edges for the vibrating glass. The channel is two mirrored halves, whose backs are capped with hydrogen and face each other across a gap.", "check_against_measurements": {"summary": "Barriers for holes were compared with 18 photoemission values from three groups, mostly of simple oxides on GaN. A change of insulator within one group's values was 0.63 eV off, against 1.03 eV for predicting no change, but among the metal oxides alone it was hardly better than predicting no change. Barriers for electrons failed the same check (1.6 eV off, no better than no change), and oxynitrides, the interface's own dipole and the other properties are unchecked.", "properties": {"barrier for holes": {"bar": "missed, with an error in a change of 0.63 eV, where 0.5 was allowed and predicting no change gives 1.03", "least_change_taken_as_resolved": "0.65 eV"}}, "failed": {"barrier for electrons": "an error in a change of 1.63 eV, against a bar of 0.50 and 1.60 for predicting no change"}}, "known_limit": "Against 12 measured cases on GaN and SiC, ten of this method's conduction edges were within about 0.8 eV, as often high as low. MgO's was about 3 eV too low, and that of an oxide of Al and Ti 1.5 eV too high. So a change in the barrier for electrons between insulators was no better than predicting none.", "caveats": ["By our own rule, a cell is partly crystallised if its cations' strongest Bragg peak is over half a perfect crystal's. Glassy ones have 0.15 to 0.4 of it, and some lie between.", "The hybrid's gaps of these glasses can miss those of real films by about 2 eV either way. Silica's is 9.9 eV against a measured 8.9 (Afanas'ev and Stesmans, 2000), and MgO's barriers on GaN are 2.3 eV for holes and 0.1 for electrons, against a measured 1.2 and 2.8 (Supardan and colleagues, 2019)."], "against_photoemission": "This very pair wasn't compared. In the check's SiO₂ on 4H-SiC, the insulator's conduction edge over the channel's valence edge is 0.13 eV above one group's measured value, and the barrier for holes is 0.88 eV above one group's measured value. Nitrogen moves the valence edge, and this design may miss by another amount.", "quench_ps": 13.8, "partly_crystallised": false, "strongest_bragg_peak_of_the_cations": 0.363, "barriers_ev": {"electrons": 1.403, "holes": 1.743}, "r2scan_gap_at_one_k_point_ev": 2.397, "largest_force_left_ev_angstrom": 0.088, "structure_from_learned_potential": {"lattice_angstrom": [[9.228, 5.328, 0.0], [-9.228, 5.328, 0.0], [0.0, 0.0, 45.019]], "sites_fractional": [["Si", 0.0028, 0.5043, 0.6082], ["Si", 0.1589, 0.8346, 0.6076], ["Si", 0.9924, 0.0005, 0.6088], ["Si", 0.166, 0.3422, 0.6083], ["Si", 0.3363, 0.6858, 0.6114], ["Si", 0.3308, 0.1723, 0.6089], ["Si", 0.4957, 0.4977, 0.6111], ["Si", 0.6624, 0.845, 0.6094], ["Si", 0.4968, 0.012, 0.6066], ["Si", 0.6685, 0.3339, 0.6083], ["Si", 0.8291, 0.6647, 0.6081], ["Si", 0.836, 0.1716, 0.6073], ["C", 0.1655, 0.6713, 0.5948], ["C", 0.3257, 0.0032, 0.5947], ["C", 0.1633, 0.1706, 0.5959], ["C", 0.3354, 0.51, 0.5969], ["C", 0.4982, 0.8427, 0.5942], ["C", 0.5, 0.3354, 0.5949], ["C", 0.6623, 0.6696, 0.5976], ["C", 0.8317, 0.0036, 0.5935], ["C", 0.6679, 0.1702, 0.5937], ["C", 0.8335, 0.502, 0.5946], ["C", 0.994, 0.8344, 0.5943], ["C", 0.0001, 0.3391, 0.5935], ["Si", 0.1668, 0.6672, 0.5528], ["Si", 0.3317, 0.0003, 0.5526], ["Si", 0.1659, 0.1674, 0.5532], ["Si", 0.3342, 0.5024, 0.5539], ["Si", 0.4997, 0.8347, 0.5527], ["Si", 0.4999, 0.3339, 0.553], ["Si", 0.6654, 0.667, 0.5538], ["Si", 0.833, 0.0004, 0.5524], ["Si", 0.6671, 0.1669, 0.5522], ["Si", 0.8335, 0.5001, 0.5526], ["Si", 0.9987, 0.8334, 0.5525], ["Si", 0.0001, 0.3343, 0.5522], ["C", 0.1667, 0.5, 0.5389], ["C", 0.3333, 0.8333, 0.5389], ["C", 0.1667, 1.0, 0.5389], ["C", 0.3333, 0.3333, 0.5389], ["C", 0.5, 0.6667, 0.5389], ["C", 0.5, 0.1667, 0.5389], ["C", 0.6667, 0.5, 0.5389], ["C", 0.8333, 0.8333, 0.5389], ["C", 0.6667, 1.0, 0.5389], ["C", 0.8333, 0.3333, 0.5389], ["C", 0.0, 0.6667, 0.5389], ["C", 0.0, 0.1667, 0.5389], ["Si", 0.1667, 0.5, 0.4969], ["Si", 0.3333, 0.8333, 0.4969], ["Si", 0.1667, 1.0, 0.4969], ["Si", 0.3333, 0.3333, 0.4969], ["Si", 0.5, 0.6667, 0.4969], ["Si", 0.5, 0.1667, 0.4969], ["Si", 0.6667, 0.5, 0.4969], ["Si", 0.8333, 0.8333, 0.4969], ["Si", 0.6667, 1.0, 0.4969], ["Si", 0.8333, 0.3333, 0.4969], ["Si", 0.0, 0.6667, 0.4969], ["Si", 0.0, 0.1667, 0.4969], ["C", 0.1667, 0.6667, 0.4829], ["C", 0.3333, 0.0, 0.4829], ["C", 0.1667, 0.1667, 0.4829], ["C", 0.3333, 0.5, 0.4829], ["C", 0.5, 0.8333, 0.4829], ["C", 0.5, 0.3333, 0.4829], ["C", 0.6667, 0.6667, 0.4829], ["C", 0.8333, 0.0, 0.4829], ["C", 0.6667, 0.1667, 0.4829], ["C", 0.8333, 0.5, 0.4829], ["C", 0.0, 0.8333, 0.4829], ["C", 0.0, 0.3333, 0.4829], ["Si", 0.1667, 0.6667, 0.4409], ["Si", 0.3333, 0.0, 0.4409], ["Si", 0.1667, 0.1667, 0.4409], ["Si", 0.3333, 0.5, 0.4409], ["Si", 0.5, 0.8333, 0.4409], ["Si", 0.5, 0.3333, 0.4409], ["Si", 0.6667, 0.6667, 0.4409], ["Si", 0.8333, 0.0, 0.4409], ["Si", 0.6667, 0.1667, 0.4409], ["Si", 0.8333, 0.5, 0.4409], ["Si", 0.0, 0.8333, 0.4409], ["Si", 0.0, 0.3333, 0.4409], ["C", 1.0, 0.5, 0.4271], ["C", 0.1667, 0.8333, 0.4271], ["C", 0.0, 0.0, 0.4271], ["C", 0.1667, 0.3333, 0.4271], ["C", 0.3333, 0.6667, 0.4271], ["C", 0.3333, 0.1667, 0.4271], ["C", 0.5, 0.5, 0.4271], ["C", 0.6667, 0.8333, 0.4271], ["C", 0.5, 1.0, 0.4271], ["C", 0.6667, 0.3333, 0.4271], ["C", 0.8333, 0.6667, 0.4271], ["C", 0.8333, 0.1667, 0.4271], ["Si", 1.0, 0.5, 0.385], ["Si", 0.1667, 0.8333, 0.385], ["Si", 0.0, 0.0, 0.385], ["Si", 0.1667, 0.3333, 0.385], ["Si", 0.3333, 0.6667, 0.385], ["Si", 0.3333, 0.1667, 0.385], ["Si", 0.5, 0.5, 0.385], ["Si", 0.6667, 0.8333, 0.385], ["Si", 0.5, 1.0, 0.385], ["Si", 0.6667, 0.3333, 0.385], ["Si", 0.8333, 0.6667, 0.385], ["Si", 0.8333, 0.1667, 0.385], ["C", 0.1667, 0.6667, 0.371], ["C", 0.3333, 0.0, 0.371], ["C", 0.1667, 0.1667, 0.371], ["C", 0.3333, 0.5, 0.371], ["C", 0.5, 0.8333, 0.371], ["C", 0.5, 0.3333, 0.371], ["C", 0.6667, 0.6667, 0.371], ["C", 0.8333, 0.0, 0.371], ["C", 0.6667, 0.1667, 0.371], ["C", 0.8333, 0.5, 0.371], ["C", 0.0, 0.8333, 0.371], ["C", 0.0, 0.3333, 0.371], ["H", 0.1667, 0.6667, 0.3472], ["H", 0.3333, 0.0, 0.3472], ["H", 0.1667, 0.1667, 0.3472], ["H", 0.3333, 0.5, 0.3472], ["H", 0.5, 0.8333, 0.3472], ["H", 0.5, 0.3333, 0.3472], ["H", 0.6667, 0.6667, 0.3472], ["H", 0.8333, 0.0, 0.3472], ["H", 0.6667, 0.1667, 0.3472], ["H", 0.8333, 0.5, 0.3472], ["H", 0.0, 0.8333, 0.3472], ["H", 0.0, 0.3333, 0.3472], ["Si", 0.0001, 0.501, 0.0017], ["Si", 0.176, 0.8328, 0.9982], ["Si", 0.0051, 0.0014, 0.9991], ["Si", 0.1687, 0.333, 0.0003], ["Si", 0.3307, 0.6612, 0.0001], ["Si", 0.3341, 0.1683, 0.0017], ["Si", 0.509, 0.5008, 0.9984], ["Si", 0.659, 0.8247, 0.9972], ["Si", 0.501, 0.0083, 0.0001], ["Si", 0.6738, 0.336, 0.9993], ["Si", 0.8398, 0.6743, 0.0002], ["Si", 0.8365, 0.1708, 0.9984], ["C", 0.1681, 0.6657, 0.0147], ["C", 0.3334, 0.0012, 0.0144], ["C", 0.1669, 0.1675, 0.0152], ["C", 0.3391, 0.4989, 0.0129], ["C", 0.4984, 0.8344, 0.0118], ["C", 0.5045, 0.3338, 0.0132], ["C", 0.6684, 0.6678, 0.0139], ["C", 0.8316, 0.9971, 0.0102], ["C", 0.6709, 0.1684, 0.0139], ["C", 0.8352, 0.5039, 0.0145], ["C", 0.0093, 0.8376, 0.0131], ["C", 0.0023, 0.3333, 0.0142], ["Si", 0.1667, 0.6667, 0.0562], ["Si", 0.3326, 0.9997, 0.0561], ["Si", 0.1663, 0.1665, 0.0564], ["Si", 0.3346, 0.4997, 0.0555], ["Si", 0.4999, 0.8335, 0.0551], ["Si", 0.5013, 0.3339, 0.0556], ["Si", 0.6666, 0.6668, 0.0557], ["Si", 0.8326, 0.9992, 0.0546], ["Si", 0.6676, 0.1672, 0.0558], ["Si", 0.8334, 0.5007, 0.056], ["Si", 0.0024, 0.8343, 0.0554], ["Si", 0.0003, 0.333, 0.056], ["C", 0.1667, 0.5, 0.0698], ["C", 0.3333, 0.8333, 0.0698], ["C", 0.1667, 1.0, 0.0698], ["C", 0.3333, 0.3333, 0.0698], ["C", 0.5, 0.6667, 0.0698], ["C", 0.5, 0.1667, 0.0698], ["C", 0.6667, 0.5, 0.0698], ["C", 0.8333, 0.8333, 0.0698], ["C", 0.6667, 1.0, 0.0698], ["C", 0.8333, 0.3333, 0.0698], ["C", 0.0, 0.6667, 0.0698], ["C", 0.0, 0.1667, 0.0698], ["Si", 0.1667, 0.5, 0.1119], ["Si", 0.3333, 0.8333, 0.1119], ["Si", 0.1667, 1.0, 0.1119], ["Si", 0.3333, 0.3333, 0.1119], ["Si", 0.5, 0.6667, 0.1119], ["Si", 0.5, 0.1667, 0.1119], ["Si", 0.6667, 0.5, 0.1119], ["Si", 0.8333, 0.8333, 0.1119], ["Si", 0.6667, 1.0, 0.1119], ["Si", 0.8333, 0.3333, 0.1119], ["Si", 0.0, 0.6667, 0.1119], ["Si", 0.0, 0.1667, 0.1119], ["C", 0.1667, 0.6667, 0.1259], ["C", 0.3333, 0.0, 0.1259], ["C", 0.1667, 0.1667, 0.1259], ["C", 0.3333, 0.5, 0.1259], ["C", 0.5, 0.8333, 0.1259], ["C", 0.5, 0.3333, 0.1259], ["C", 0.6667, 0.6667, 0.1259], ["C", 0.8333, 0.0, 0.1259], ["C", 0.6667, 0.1667, 0.1259], ["C", 0.8333, 0.5, 0.1259], ["C", 0.0, 0.8333, 0.1259], ["C", 0.0, 0.3333, 0.1259], ["Si", 0.1667, 0.6667, 0.1678], ["Si", 0.3333, 0.0, 0.1678], ["Si", 0.1667, 0.1667, 0.1678], ["Si", 0.3333, 0.5, 0.1678], ["Si", 0.5, 0.8333, 0.1678], ["Si", 0.5, 0.3333, 0.1678], ["Si", 0.6667, 0.6667, 0.1678], ["Si", 0.8333, 0.0, 0.1678], ["Si", 0.6667, 0.1667, 0.1678], ["Si", 0.8333, 0.5, 0.1678], ["Si", 0.0, 0.8333, 0.1678], ["Si", 0.0, 0.3333, 0.1678], ["C", 1.0, 0.5, 0.1817], ["C", 0.1667, 0.8333, 0.1817], ["C", 0.0, 0.0, 0.1817], ["C", 0.1667, 0.3333, 0.1817], ["C", 0.3333, 0.6667, 0.1817], ["C", 0.3333, 0.1667, 0.1817], ["C", 0.5, 0.5, 0.1817], ["C", 0.6667, 0.8333, 0.1817], ["C", 0.5, 1.0, 0.1817], ["C", 0.6667, 0.3333, 0.1817], ["C", 0.8333, 0.6667, 0.1817], ["C", 0.8333, 0.1667, 0.1817], ["Si", 1.0, 0.5, 0.2237], ["Si", 0.1667, 0.8333, 0.2237], ["Si", 0.0, 0.0, 0.2237], ["Si", 0.1667, 0.3333, 0.2237], ["Si", 0.3333, 0.6667, 0.2237], ["Si", 0.3333, 0.1667, 0.2237], ["Si", 0.5, 0.5, 0.2237], ["Si", 0.6667, 0.8333, 0.2237], ["Si", 0.5, 1.0, 0.2237], ["Si", 0.6667, 0.3333, 0.2237], ["Si", 0.8333, 0.6667, 0.2237], ["Si", 0.8333, 0.1667, 0.2237], ["C", 0.1667, 0.6667, 0.2377], ["C", 0.3333, 0.0, 0.2377], ["C", 0.1667, 0.1667, 0.2377], ["C", 0.3333, 0.5, 0.2377], ["C", 0.5, 0.8333, 0.2377], ["C", 0.5, 0.3333, 0.2377], ["C", 0.6667, 0.6667, 0.2377], ["C", 0.8333, 0.0, 0.2377], ["C", 0.6667, 0.1667, 0.2377], ["C", 0.8333, 0.5, 0.2377], ["C", 0.0, 0.8333, 0.2377], ["C", 0.0, 0.3333, 0.2377], ["H", 0.1667, 0.6667, 0.2615], ["H", 0.3333, 0.0, 0.2615], ["H", 0.1667, 0.1667, 0.2615], ["H", 0.3333, 0.5, 0.2615], ["H", 0.5, 0.8333, 0.2615], ["H", 0.5, 0.3333, 0.2615], ["H", 0.6667, 0.6667, 0.2615], ["H", 0.8333, 0.0, 0.2615], ["H", 0.6667, 0.1667, 0.2615], ["H", 0.8333, 0.5, 0.2615], ["H", 0.0, 0.8333, 0.2615], ["H", 0.0, 0.3333, 0.2615], ["Si", 0.2107, 0.4028, 0.7015], ["N", 0.8611, 0.3544, 0.9091], ["Al", 0.5246, 0.7623, 0.9239], ["O", 0.948, 0.6406, 0.8745], ["Al", 0.9709, 0.822, 0.6617], ["N", 0.3278, 0.1745, 0.8635], ["O", 0.7444, 0.0896, 0.7425], ["Al", 0.3476, 0.4315, 0.7572], ["O", 0.4885, 0.0347, 0.9648], ["O", 0.8278, 0.8473, 0.7472], ["O", 0.6983, 0.5223, 0.7337], ["O", 0.3276, 0.5716, 0.6939], ["Si", 0.1601, 0.6381, 0.9497], ["Si", 0.8477, 0.3495, 0.9478], ["Si", 0.9757, 0.4368, 0.7981], ["Si", 0.3979, 0.2929, 0.7918], ["Si", 0.0667, 0.8048, 0.7214], ["O", 0.8237, 0.4188, 0.8088], ["Al", 0.9972, 0.2712, 0.7405], ["O", 0.7062, 0.8033, 0.91], ["O", 0.82, 0.9998, 0.6957], ["O", 0.1158, 0.1654, 0.8323], ["Si", 0.1466, 0.706, 0.7714], ["N", 0.9607, 0.9732, 0.6468], ["O", 0.6295, 0.7847, 0.9607], ["O", 0.4233, 0.8721, 0.8255], ["O", 0.4908, 0.0445, 0.6431], ["Si", 0.5664, 0.9134, 0.8068], ["O", 0.0312, 0.0273, 0.9625], ["N", 0.0003, 0.5008, 0.9633], ["O", 0.8484, 0.7052, 0.9652], ["O", 0.8771, 0.848, 0.8549], ["Al", 0.2367, 0.7521, 0.8318], ["O", 0.1404, 0.8689, 0.846], ["Si", 0.6841, 0.0052, 0.7109], ["O", 0.4822, 0.4651, 0.6475], ["N", 0.0286, 0.3212, 0.6972], ["N", 0.5199, 0.8375, 0.7147], ["Al", 0.5083, 0.8996, 0.6634], ["O", 0.4545, 0.0116, 0.7498], ["Al", 0.7543, 0.7037, 0.7222], ["N", 0.1284, 0.38, 0.8831], ["O", 0.2637, 0.7117, 0.7466], ["Al", 0.2262, 0.3014, 0.8631], ["O", 0.7622, 0.6308, 0.8127], ["O", 0.5363, 0.5044, 0.9616], ["N", 0.5177, 0.2829, 0.6929], ["O", 0.4051, 0.4375, 0.858], ["O", 0.1684, 0.781, 0.6982], ["O", 0.205, 0.1825, 0.9152], ["Si", 0.4872, 0.6622, 0.71], ["Si", 0.4304, 0.8389, 0.7469], ["O", 0.1943, 0.3956, 0.7379], ["Si", 0.366, 0.9338, 0.9403], ["O", 0.1561, 0.6159, 0.9146], ["O", 0.9539, 0.3989, 0.7602], ["N", 0.6846, 0.3314, 0.6459], ["Al", 0.2027, 0.0513, 0.8332], ["Al", 0.7243, 0.6931, 0.9396], ["N", 0.2843, 0.3638, 0.7943], ["O", 0.2907, 0.3153, 0.6916], ["N", 0.6728, 0.4214, 0.8604], ["N", 0.5337, 0.351, 0.815], ["Al", 0.8358, 0.4883, 0.6637], ["Al", 0.8637, 0.9325, 0.8905], ["Si", 0.7137, 0.4688, 0.8234], ["O", 0.6887, 0.8798, 0.8184], ["O", 0.0112, 0.3173, 0.8111], ["Al", 0.5888, 0.3985, 0.9395], ["O", 0.1688, 0.3125, 0.9635], ["Si", 0.9984, 0.806, 0.8702], ["N", 0.0106, 0.5009, 0.6483], ["Al", 0.2873, 0.0255, 0.7636], ["Al", 0.8089, 0.8112, 0.8176], ["O", 0.2402, 0.6503, 0.8605], ["Si", 0.2418, 0.5711, 0.8903], ["Si", 0.9801, 0.9671, 0.7627], ["O", 0.6287, 0.6766, 0.6945], ["O", 0.1547, 0.3552, 0.6445], ["Si", 0.3353, 0.1547, 0.9016], ["N", 0.1211, 0.9602, 0.7408], ["N", 0.6613, 0.8869, 0.6459], ["O", 0.8926, 0.1114, 0.8909], ["O", 0.8455, 0.2031, 0.9621], ["N", 0.417, 0.2963, 0.7532], ["N", 0.6734, 0.2904, 0.7469], ["N", 0.3422, 0.7396, 0.6475], ["Si", 0.4109, 0.3203, 0.6693], ["O", 0.7215, 0.5483, 0.9182], ["O", 0.841, 0.6494, 0.6457], ["Si", 0.5644, 0.3433, 0.7308], ["O", 0.337, 0.1846, 0.6455], ["O", 0.9256, 0.7723, 0.7], ["O", 0.2262, 0.8659, 0.7846], ["O", 0.3032, 0.6338, 0.964], ["O", 0.3965, 0.6094, 0.9044], ["O", 0.0049, 0.6671, 0.7476], ["Si", 0.5848, 0.1928, 0.67], ["Si", 0.6357, 0.1339, 0.7613], ["N", 0.695, 0.3436, 0.9615], ["N", 0.2068, 0.815, 0.9601], ["Si", 0.0042, 0.3344, 0.6606], ["O", 0.5133, 0.8256, 0.7749], ["O", 0.4862, 0.29, 0.911], ["N", 0.6166, 0.0767, 0.6881], ["O", 0.637, 0.0868, 0.7952], ["O", 0.1253, 0.818, 0.6446], ["O", 0.3176, 0.0074, 0.9145], ["O", 0.0116, 0.9033, 0.8989], ["Al", 0.8453, 0.4657, 0.7379], ["O", 0.8729, 0.4814, 0.7], ["Si", 0.4913, 0.3488, 0.8533], ["Si", 0.9579, 0.2821, 0.8949], ["Si", 0.1035, 0.2414, 0.7997], ["O", 0.9734, 0.9132, 0.797], ["O", 0.4502, 0.8701, 0.9222], ["Si", 0.8288, 0.0097, 0.6592], ["Si", 0.176, 0.1729, 0.9507], ["Al", 0.8022, 0.489, 0.8908], ["N", 0.0176, 0.1447, 0.7673], ["Al", 0.1719, 0.6938, 0.6648], ["N", 0.8662, 0.1787, 0.6454], ["N", 0.1128, 0.6082, 0.802], ["O", 0.477, 0.5924, 0.7422], ["O", 0.2959, 0.114, 0.7982], ["O", 0.3192, 0.1742, 0.9651]]}, "structure_after_r2scan": {"lattice_angstrom": [[9.228, 5.328, 0.0], [-9.228, 5.328, 0.0], [0.0, 0.0, 45.019]], "sites_fractional": [["Si", 0.0027, 0.5009, 0.6084], ["Si", 0.1594, 0.8318, 0.6079], ["Si", 0.9927, 0.9969, 0.6092], ["Si", 0.1659, 0.3387, 0.6086], ["Si", 0.3366, 0.6817, 0.6115], ["Si", 0.331, 0.1693, 0.609], ["Si", 0.4952, 0.4936, 0.6114], ["Si", 0.6625, 0.8411, 0.6096], ["Si", 0.497, 0.0088, 0.6067], ["Si", 0.668, 0.3303, 0.6086], ["Si", 0.8289, 0.6613, 0.6084], ["Si", 0.8356, 0.1679, 0.6077], ["C", 0.1657, 0.6686, 0.595], ["C", 0.326, 0.0005, 0.5949], ["C", 0.1633, 0.1678, 0.5962], ["C", 0.3352, 0.5065, 0.597], ["C", 0.4984, 0.8397, 0.5943], ["C", 0.5, 0.3326, 0.595], ["C", 0.6623, 0.6663, 0.5979], ["C", 0.8318, 0.0005, 0.5937], ["C", 0.6677, 0.1672, 0.5937], ["C", 0.8334, 0.4991, 0.5948], ["C", 0.9945, 0.8315, 0.5946], ["C", 0.9999, 0.3359, 0.5938], ["Si", 0.1667, 0.6666, 0.553], ["Si", 0.3315, 0.9998, 0.5527], ["Si", 0.1658, 0.1667, 0.5533], ["Si", 0.3342, 0.5018, 0.5539], ["Si", 0.4997, 0.8342, 0.5528], ["Si", 0.4999, 0.3333, 0.5531], ["Si", 0.6654, 0.6663, 0.5539], ["Si", 0.833, 1.0, 0.5525], ["Si", 0.6671, 0.1664, 0.5523], ["Si", 0.8334, 0.4996, 0.5528], ["Si", 0.9987, 0.8329, 0.5527], ["Si", 0.9999, 0.3339, 0.5524], ["C", 0.1667, 0.5, 0.5389], ["C", 0.3333, 0.8333, 0.5389], ["C", 0.1667, 1.0, 0.5389], ["C", 0.3333, 0.3333, 0.5389], ["C", 0.5, 0.6667, 0.5389], ["C", 0.5, 0.1667, 0.5389], ["C", 0.6667, 0.5, 0.5389], ["C", 0.8333, 0.8333, 0.5389], ["C", 0.6667, 1.0, 0.5389], ["C", 0.8333, 0.3333, 0.5389], ["C", 0.0, 0.6667, 0.5389], ["C", 0.0, 0.1667, 0.5389], ["Si", 0.1667, 0.5, 0.4969], ["Si", 0.3333, 0.8333, 0.4969], ["Si", 0.1667, 1.0, 0.4969], ["Si", 0.3333, 0.3333, 0.4969], ["Si", 0.5, 0.6667, 0.4969], ["Si", 0.5, 0.1667, 0.4969], ["Si", 0.6667, 0.5, 0.4969], ["Si", 0.8333, 0.8333, 0.4969], ["Si", 0.6667, 1.0, 0.4969], ["Si", 0.8333, 0.3333, 0.4969], ["Si", 0.0, 0.6667, 0.4969], ["Si", 0.0, 0.1667, 0.4969], ["C", 0.1667, 0.6667, 0.4829], ["C", 0.3333, 0.0, 0.4829], ["C", 0.1667, 0.1667, 0.4829], ["C", 0.3333, 0.5, 0.4829], ["C", 0.5, 0.8333, 0.4829], ["C", 0.5, 0.3333, 0.4829], ["C", 0.6667, 0.6667, 0.4829], ["C", 0.8333, 0.0, 0.4829], ["C", 0.6667, 0.1667, 0.4829], ["C", 0.8333, 0.5, 0.4829], ["C", 0.0, 0.8333, 0.4829], ["C", 0.0, 0.3333, 0.4829], ["Si", 0.1667, 0.6667, 0.4409], ["Si", 0.3333, 0.0, 0.4409], ["Si", 0.1667, 0.1667, 0.4409], ["Si", 0.3333, 0.5, 0.4409], ["Si", 0.5, 0.8333, 0.4409], ["Si", 0.5, 0.3333, 0.4409], ["Si", 0.6667, 0.6667, 0.4409], ["Si", 0.8333, 0.0, 0.4409], ["Si", 0.6667, 0.1667, 0.4409], ["Si", 0.8333, 0.5, 0.4409], ["Si", 0.0, 0.8333, 0.4409], ["Si", 0.0, 0.3333, 0.4409], ["C", 1.0, 0.5, 0.4271], ["C", 0.1667, 0.8333, 0.4271], ["C", 0.0, 0.0, 0.4271], ["C", 0.1667, 0.3333, 0.4271], ["C", 0.3333, 0.6667, 0.4271], ["C", 0.3333, 0.1667, 0.4271], ["C", 0.5, 0.5, 0.4271], ["C", 0.6667, 0.8333, 0.4271], ["C", 0.5, 1.0, 0.4271], ["C", 0.6667, 0.3333, 0.4271], ["C", 0.8333, 0.6667, 0.4271], ["C", 0.8333, 0.1667, 0.4271], ["Si", 1.0, 0.5, 0.385], ["Si", 0.1667, 0.8333, 0.385], ["Si", 0.0, 0.0, 0.385], ["Si", 0.1667, 0.3333, 0.385], ["Si", 0.3333, 0.6667, 0.385], ["Si", 0.3333, 0.1667, 0.385], ["Si", 0.5, 0.5, 0.385], ["Si", 0.6667, 0.8333, 0.385], ["Si", 0.5, 1.0, 0.385], ["Si", 0.6667, 0.3333, 0.385], ["Si", 0.8333, 0.6667, 0.385], ["Si", 0.8333, 0.1667, 0.385], ["C", 0.1667, 0.6667, 0.371], ["C", 0.3333, 0.0, 0.371], ["C", 0.1667, 0.1667, 0.371], ["C", 0.3333, 0.5, 0.371], ["C", 0.5, 0.8333, 0.371], ["C", 0.5, 0.3333, 0.371], ["C", 0.6667, 0.6667, 0.371], ["C", 0.8333, 0.0, 0.371], ["C", 0.6667, 0.1667, 0.371], ["C", 0.8333, 0.5, 0.371], ["C", 0.0, 0.8333, 0.371], ["C", 0.0, 0.3333, 0.371], ["H", 0.1667, 0.6667, 0.3472], ["H", 0.3333, 0.0, 0.3472], ["H", 0.1667, 0.1667, 0.3472], ["H", 0.3333, 0.5, 0.3472], ["H", 0.5, 0.8333, 0.3472], ["H", 0.5, 0.3333, 0.3472], ["H", 0.6667, 0.6667, 0.3472], ["H", 0.8333, 0.0, 0.3472], ["H", 0.6667, 0.1667, 0.3472], ["H", 0.8333, 0.5, 0.3472], ["H", 0.0, 0.8333, 0.3472], ["H", 0.0, 0.3333, 0.3472], ["Si", 0.9993, 0.4984, 0.0018], ["Si", 0.1755, 0.8296, 0.9984], ["Si", 0.0045, 0.9991, 0.9993], ["Si", 0.1687, 0.331, 0.0004], ["Si", 0.3302, 0.6586, 0.0003], ["Si", 0.3338, 0.166, 0.002], ["Si", 0.5097, 0.4991, 0.9987], ["Si", 0.6583, 0.8224, 0.9974], ["Si", 0.5007, 0.0052, 0.0003], ["Si", 0.6736, 0.3329, 0.9997], ["Si", 0.8397, 0.6725, 0.0004], ["Si", 0.8365, 0.1683, 0.999], ["C", 0.1675, 0.6632, 0.015], ["C", 0.3334, 0.9993, 0.0144], ["C", 0.1668, 0.1655, 0.0153], ["C", 0.3394, 0.4969, 0.0129], ["C", 0.4979, 0.8322, 0.012], ["C", 0.5042, 0.3317, 0.0133], ["C", 0.6685, 0.6662, 0.0141], ["C", 0.8313, 0.9951, 0.0104], ["C", 0.6705, 0.1656, 0.0142], ["C", 0.8348, 0.5021, 0.0146], ["C", 0.0092, 0.8356, 0.0132], ["C", 0.0027, 0.3316, 0.0143], ["Si", 0.1664, 0.6662, 0.0562], ["Si", 0.3324, 0.9992, 0.056], ["Si", 0.1662, 0.1662, 0.0564], ["Si", 0.3347, 0.4992, 0.0555], ["Si", 0.4997, 0.8331, 0.0551], ["Si", 0.5012, 0.3335, 0.0557], ["Si", 0.6666, 0.6665, 0.0557], ["Si", 0.8324, 0.9986, 0.0547], ["Si", 0.6674, 0.1665, 0.0558], ["Si", 0.8333, 0.5005, 0.056], ["Si", 0.0026, 0.834, 0.0554], ["Si", 0.0005, 0.3327, 0.056], ["C", 0.1667, 0.5, 0.0698], ["C", 0.3333, 0.8333, 0.0698], ["C", 0.1667, 1.0, 0.0698], ["C", 0.3333, 0.3333, 0.0698], ["C", 0.5, 0.6667, 0.0698], ["C", 0.5, 0.1667, 0.0698], ["C", 0.6667, 0.5, 0.0698], ["C", 0.8333, 0.8333, 0.0698], ["C", 0.6667, 1.0, 0.0698], ["C", 0.8333, 0.3333, 0.0698], ["C", 0.0, 0.6667, 0.0698], ["C", 0.0, 0.1667, 0.0698], ["Si", 0.1667, 0.5, 0.1119], ["Si", 0.3333, 0.8333, 0.1119], ["Si", 0.1667, 1.0, 0.1119], ["Si", 0.3333, 0.3333, 0.1119], ["Si", 0.5, 0.6667, 0.1119], ["Si", 0.5, 0.1667, 0.1119], ["Si", 0.6667, 0.5, 0.1119], ["Si", 0.8333, 0.8333, 0.1119], ["Si", 0.6667, 1.0, 0.1119], ["Si", 0.8333, 0.3333, 0.1119], ["Si", 0.0, 0.6667, 0.1119], ["Si", 0.0, 0.1667, 0.1119], ["C", 0.1667, 0.6667, 0.1259], ["C", 0.3333, 0.0, 0.1259], ["C", 0.1667, 0.1667, 0.1259], ["C", 0.3333, 0.5, 0.1259], ["C", 0.5, 0.8333, 0.1259], ["C", 0.5, 0.3333, 0.1259], ["C", 0.6667, 0.6667, 0.1259], ["C", 0.8333, 0.0, 0.1259], ["C", 0.6667, 0.1667, 0.1259], ["C", 0.8333, 0.5, 0.1259], ["C", 0.0, 0.8333, 0.1259], ["C", 0.0, 0.3333, 0.1259], ["Si", 0.1667, 0.6667, 0.1678], ["Si", 0.3333, 0.0, 0.1678], ["Si", 0.1667, 0.1667, 0.1678], ["Si", 0.3333, 0.5, 0.1678], ["Si", 0.5, 0.8333, 0.1678], ["Si", 0.5, 0.3333, 0.1678], ["Si", 0.6667, 0.6667, 0.1678], ["Si", 0.8333, 0.0, 0.1678], ["Si", 0.6667, 0.1667, 0.1678], ["Si", 0.8333, 0.5, 0.1678], ["Si", 0.0, 0.8333, 0.1678], ["Si", 0.0, 0.3333, 0.1678], ["C", 1.0, 0.5, 0.1817], ["C", 0.1667, 0.8333, 0.1817], ["C", 0.0, 0.0, 0.1817], ["C", 0.1667, 0.3333, 0.1817], ["C", 0.3333, 0.6667, 0.1817], ["C", 0.3333, 0.1667, 0.1817], ["C", 0.5, 0.5, 0.1817], ["C", 0.6667, 0.8333, 0.1817], ["C", 0.5, 1.0, 0.1817], ["C", 0.6667, 0.3333, 0.1817], ["C", 0.8333, 0.6667, 0.1817], ["C", 0.8333, 0.1667, 0.1817], ["Si", 1.0, 0.5, 0.2237], ["Si", 0.1667, 0.8333, 0.2237], ["Si", 0.0, 0.0, 0.2237], ["Si", 0.1667, 0.3333, 0.2237], ["Si", 0.3333, 0.6667, 0.2237], ["Si", 0.3333, 0.1667, 0.2237], ["Si", 0.5, 0.5, 0.2237], ["Si", 0.6667, 0.8333, 0.2237], ["Si", 0.5, 1.0, 0.2237], ["Si", 0.6667, 0.3333, 0.2237], ["Si", 0.8333, 0.6667, 0.2237], ["Si", 0.8333, 0.1667, 0.2237], ["C", 0.1667, 0.6667, 0.2377], ["C", 0.3333, 0.0, 0.2377], ["C", 0.1667, 0.1667, 0.2377], ["C", 0.3333, 0.5, 0.2377], ["C", 0.5, 0.8333, 0.2377], ["C", 0.5, 0.3333, 0.2377], ["C", 0.6667, 0.6667, 0.2377], ["C", 0.8333, 0.0, 0.2377], ["C", 0.6667, 0.1667, 0.2377], ["C", 0.8333, 0.5, 0.2377], ["C", 0.0, 0.8333, 0.2377], ["C", 0.0, 0.3333, 0.2377], ["H", 0.1667, 0.6667, 0.2615], ["H", 0.3333, 0.0, 0.2615], ["H", 0.1667, 0.1667, 0.2615], ["H", 0.3333, 0.5, 0.2615], ["H", 0.5, 0.8333, 0.2615], ["H", 0.5, 0.3333, 0.2615], ["H", 0.6667, 0.6667, 0.2615], ["H", 0.8333, 0.0, 0.2615], ["H", 0.6667, 0.1667, 0.2615], ["H", 0.8333, 0.5, 0.2615], ["H", 0.0, 0.8333, 0.2615], ["H", 0.0, 0.3333, 0.2615], ["Si", 0.2117, 0.3938, 0.7022], ["N", 0.8592, 0.3429, 0.9096], ["Al", 0.5247, 0.7552, 0.9241], ["O", 0.9474, 0.6281, 0.8749], ["Al", 0.9715, 0.8167, 0.6622], ["N", 0.3274, 0.1637, 0.864], ["O", 0.7423, 0.0777, 0.743], ["Al", 0.3483, 0.4216, 0.7581], ["O", 0.4884, 0.0287, 0.9648], ["O", 0.8278, 0.8333, 0.7477], ["O", 0.7005, 0.5115, 0.7342], ["O", 0.3277, 0.5628, 0.6946], ["Si", 0.1586, 0.6322, 0.9496], ["Si", 0.8469, 0.3435, 0.9481], ["Si", 0.9721, 0.4189, 0.7985], ["Si", 0.3969, 0.2797, 0.792], ["Si", 0.0668, 0.7911, 0.7221], ["O", 0.8212, 0.402, 0.8096], ["Al", 0.9979, 0.2578, 0.7408], ["O", 0.7051, 0.7915, 0.9107], ["O", 0.8193, 0.9936, 0.696], ["O", 0.1143, 0.1509, 0.833], ["Si", 0.1444, 0.6879, 0.7723], ["N", 0.9602, 0.9672, 0.6473], ["O", 0.6248, 0.778, 0.9612], ["O", 0.4253, 0.8595, 0.8261], ["O", 0.4925, 0.0399, 0.6433], ["Si", 0.5689, 0.9017, 0.8075], ["O", 0.0321, 0.025, 0.9628], ["N", 0.9987, 0.4965, 0.9634], ["O", 0.8487, 0.7046, 0.9654], ["O", 0.8766, 0.8348, 0.8556], ["Al", 0.2376, 0.7388, 0.8315], ["O", 0.1411, 0.8575, 0.8467], ["Si", 0.6815, 0.9953, 0.7112], ["O", 0.4817, 0.4589, 0.6477], ["N", 0.0302, 0.3132, 0.6975], ["N", 0.5201, 0.8273, 0.7156], ["Al", 0.5083, 0.8936, 0.6632], ["O", 0.4523, 0.9973, 0.7515], ["Al", 0.7547, 0.6913, 0.7226], ["N", 0.1276, 0.3691, 0.8841], ["O", 0.2649, 0.6993, 0.7478], ["Al", 0.2252, 0.29, 0.8637], ["O", 0.7628, 0.6168, 0.8134], ["O", 0.5427, 0.5027, 0.9618], ["N", 0.5187, 0.2755, 0.6931], ["O", 0.404, 0.4262, 0.8586], ["O", 0.1684, 0.7679, 0.6989], ["O", 0.2033, 0.1743, 0.9153], ["Si", 0.4877, 0.6528, 0.7105], ["Si", 0.4317, 0.8259, 0.7479], ["O", 0.1944, 0.3824, 0.7384], ["Si", 0.3662, 0.9264, 0.9405], ["O", 0.1571, 0.6088, 0.9147], ["O", 0.9514, 0.3827, 0.7606], ["N", 0.6853, 0.3252, 0.6462], ["Al", 0.2033, 0.0393, 0.8341], ["Al", 0.7166, 0.6778, 0.9406], ["N", 0.2808, 0.3473, 0.7948], ["O", 0.2923, 0.3073, 0.692], ["N", 0.6707, 0.4074, 0.861], ["N", 0.5316, 0.3385, 0.8156], ["Al", 0.8354, 0.4821, 0.664], ["Al", 0.8635, 0.9186, 0.8913], ["Si", 0.7117, 0.4539, 0.8239], ["O", 0.6904, 0.8678, 0.8194], ["O", 0.0061, 0.2988, 0.8117], ["Al", 0.587, 0.3887, 0.9398], ["O", 0.1692, 0.3096, 0.9636], ["Si", 0.9991, 0.7937, 0.8707], ["N", 0.0112, 0.4963, 0.6487], ["Al", 0.2835, 0.0032, 0.7656], ["Al", 0.8087, 0.7971, 0.8183], ["O", 0.2411, 0.6382, 0.8606], ["Si", 0.2418, 0.561, 0.8907], ["Si", 0.9796, 0.9527, 0.7634], ["O", 0.6292, 0.6665, 0.6952], ["O", 0.1544, 0.3503, 0.6448], ["Si", 0.3336, 0.1455, 0.902], ["N", 0.1214, 0.9441, 0.7423], ["N", 0.6619, 0.8823, 0.6463], ["O", 0.893, 0.0986, 0.892], ["O", 0.8464, 0.1993, 0.9628], ["N", 0.4203, 0.2913, 0.7538], ["N", 0.6713, 0.2782, 0.7477], ["N", 0.343, 0.7346, 0.6478], ["Si", 0.4125, 0.3137, 0.6694], ["O", 0.7213, 0.5376, 0.9187], ["O", 0.8414, 0.6446, 0.6461], ["Si", 0.5643, 0.333, 0.7313], ["O", 0.3378, 0.1784, 0.6457], ["O", 0.927, 0.7617, 0.7005], ["O", 0.223, 0.8458, 0.787], ["O", 0.2996, 0.6266, 0.9644], ["O", 0.3957, 0.5993, 0.9055], ["O", 0.0045, 0.6517, 0.748], ["Si", 0.5854, 0.1855, 0.6701], ["Si", 0.6348, 0.1219, 0.7621], ["N", 0.6942, 0.3369, 0.962], ["N", 0.2079, 0.8094, 0.9605], ["Si", 0.0047, 0.3293, 0.6611], ["O", 0.5165, 0.8142, 0.7757], ["O", 0.4834, 0.2817, 0.9115], ["N", 0.6113, 0.0659, 0.6888], ["O", 0.6392, 0.0755, 0.7959], ["O", 0.1259, 0.8133, 0.6451], ["O", 0.3169, 0.9997, 0.915], ["O", 0.0127, 0.891, 0.8995], ["Al", 0.8445, 0.4509, 0.7381], ["O", 0.8686, 0.466, 0.7], ["Si", 0.4899, 0.3374, 0.8539], ["Si", 0.9557, 0.2698, 0.8953], ["Si", 0.1008, 0.2254, 0.8003], ["O", 0.9728, 0.8995, 0.7977], ["O", 0.4499, 0.8625, 0.9223], ["Si", 0.8292, 0.0046, 0.6595], ["Si", 0.1761, 0.1699, 0.9509], ["Al", 0.8007, 0.478, 0.8912], ["N", 0.0151, 0.1295, 0.7677], ["Al", 0.1723, 0.6876, 0.6649], ["N", 0.8663, 0.1736, 0.6459], ["N", 0.1107, 0.5888, 0.8026], ["O", 0.4763, 0.5825, 0.7427], ["O", 0.297, 0.1003, 0.7988], ["O", 0.32, 0.1735, 0.9653]]}, "definitions": "The barrier for holes is the channel's valence edge less the insulator's, and that for electrons is the insulator's conduction edge less the channel's. By our own rule, the glass's valence edge passes over one filled level for every 20 anions, which in oxides usually puts it 0.2 to 0.7 eV under the highest, and with nitrogen can put it further. Its conduction edge passes over up to as many empty levels that are spread over fewer than ten atoms.", "run_times": ["r²SCAN and HSE06 on the channel's crystal (8 atoms): 8 s on 16 vCPUs (Intel Xeon).", "melt, quench and vibrations of the glass with PET-MAD, 6 runs (123 atoms): 1,863 to 3,898 s each on 4 vCPUs (AMD EPYC).", "r²SCAN relaxation of the glass in the DFT code, 6 runs (123 atoms): 107 to 436 s each on 16 vCPUs (AMD EPYC, Intel Xeon).", "levels of the glass in the DFT code, once with HSE06 and twice with dielectric-dependent PBE0, 6 runs (123 atoms): 166 to 406 s each on 16 vCPUs (AMD EPYC, Intel Xeon).", "melt and quench of the insulator on the channel with PET-MAD, 10 runs (294 atoms): 638 to 1,647 s each on 16 vCPUs (AMD EPYC, Intel Xeon).", "r²SCAN relaxation of the stack in the DFT code, 10 runs (390 atoms): 145 to 636 s each on 16 vCPUs (AMD EPYC, Intel Xeon)."]}